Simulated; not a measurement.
{"formula": "BaPdPt2In4", "space_group": "R-3m", "property": "relaxed structure and formation energy", "method": {"name": "r²SCAN", "program": "our DFT code", "known_error": "On alloys and other crystals with few anions or none in our tests, it missed measured formation enthalpies by 0.05 eV per atom and volumes by 1.5% on average. Its competing phases and elements may have used any of our builds. Put on one zero, their energies agreed within 0.13 meV per atom in nine of ten, but about one magnetic run in fifty ended in another state."}, "notes": ["A learned potential took the relaxation's first steps, and DFT finished it. No distortion of lower symmetry was looked for, except any that an order of spins or orbitals brings, so the crystal may be unstable against one.", "The values with spin–orbit coupling rest on a further run, with no atom moved. All the others leave it out. In our tests on six compounds, our DFT code and VASP differed by 0.01 eV per atom on average in the coupling's effect on the formation energy.", "The hull is built from a list of measured and predicted phases of these elements, in the same method. Most of those were relaxed by a learned potential and then loosely by DFT, which in a few left the potential's cell as it was.", "In our tests the cohesive energies of 22 transition metals missed by 0.4 eV per atom on average, and a compound carries its elements' errors in proportion.", "The states at the Fermi level are averaged over about 0.1 eV.", "A label such as In1 counts that element's sites, in the structure's order.", "The formation energy is relative to bcc Ba, fcc Pd (ferromagnetic in r²SCAN, unlike the real metal; the moments lower that metal by about 10 meV per Pd atom), fcc Pt and tetragonal In.", "Our list of phases has no other structure of this formula, so none was compared."], "structure": {"cell": {"a": 4.585, "c": 30.84}, "sites": [["Ba", "3a", 0, 0, 0], ["Pd", "3b", 0, 0, 0.5], ["Pt", "6c", 0, 0, 0.2274], ["In", "6c", 0, 0, 0.1345], ["In", "6c", 0, 0, 0.4083]], "relaxed_in": "r²SCAN", "before_relaxation": {"source": "a calculated one from the Alexandria database", "space_group": "R-3m", "cell": {"a": 4.622, "c": 30.862}, "sites": [["Ba", "3a", 0, 0, 0], ["Pd", "3b", 0, 0, 0.5], ["Pt", "6c", 0, 0, 0.2283], ["In", "6c", 0, 0, 0.1344], ["In", "6c", 0, 0, 0.4071]]}}, "values": {"formation_energy_eV_per_atom": -0.645, "energy_above_hull_meV_per_atom": 75, "cohesive_energy_eV_per_atom": 4.03, "band_gap_eV": 0.0, "states_at_fermi_level_per_eV_per_atom": 0.32, "unenhanced_sommerfeld_coefficient_mJ_per_K2_per_mol_of_atoms": 0.77, "density_g_per_cm3": 9.7, "volume_Å3_per_atom": 23.39, "magnetic_order": "none", "formation_energy_with_spin_orbit_eV_per_atom": -0.625, "band_gap_with_spin_orbit_eV": 0.0, "states_at_fermi_level_with_spin_orbit_per_eV_per_atom": 0.33, "dimensions_of_bonding": 3, "is_polar": false, "nearest_neighbours_Å": {"Pt–In": 2.79, "Pd–In": 2.83, "Ba–In": 3.52}, "neighbours": {"Ba": "6 In at 3.52 Å [octahedron, angles 81 to 99°]", "Pd": "8 In at 2.83 Å and 6 Pt at 3.24 Å", "Pt": "7 In (3 at 2.79, 3 at 2.81 and 1 at 2.87 Å) and 3 Pd at 3.24 Å", "In1": "4 Pt (3 at 2.79 and 1 at 2.87 Å), 3 Pd at 2.83 Å and 6 In (3 at 3.22 and 3 at 3.31 Å)", "In2": "3 Pt at 2.81 Å, 1 Pd at 2.83 Å, 3 In at 3.22 Å and 3 Ba at 3.52 Å"}, "lowest_mixture_of_other_formulas": [{"formula": "Ba4Pt9In13", "space_group": "P-6m2", "share_of_atoms": 0.722, "formation_energy_eV_per_atom": -0.765, "structure_is_by_analogy": true}, {"formula": "Pd2In3", "space_group": "P-3m1", "share_of_atoms": 0.165, "formation_energy_eV_per_atom": -0.556, "structure_is_from": "the Materials Project"}, {"formula": "BaPd3In2", "space_group": "P6mm", "share_of_atoms": 0.083, "formation_energy_eV_per_atom": -0.707, "structure_is_from": "our own calculations"}, {"formula": "Pd13In9", "space_group": "P-3m1", "share_of_atoms": 0.029, "formation_energy_eV_per_atom": -0.588, "structure_is_by_analogy": true}], "energy_above_that_mixture_meV_per_atom": 75}, "notes_on_the_results": {"notes": ["No lower state came from starting with parallel spins."]}, "run_times": {"relaxation_and_ground_state": ["The learned potential PET-MAD, first guess at the structure, which DFT may not use (8 atoms): 16 s on 4 vCPUs (AMD EPYC).", "Our DFT code, r²SCAN single point, 5 runs (8 atoms): from 9 s (242 k-points, light settings) to 20 s (578 k-points) on 4 vCPUs (AMD EPYC), summing to 73 s.", "Our DFT code, r²SCAN relaxation (8 atoms, 256 k-points, 4 steps): 10 s on 16 vCPUs (AMD EPYC).", "Our DFT code, r²SCAN single point with band energies (8 atoms, 338 k-points, bands at 154 k-points): 16 s on 16 vCPUs (AMD EPYC).", "Our DFT code, r²SCAN single point with density of states (8 atoms, 100 k-points, 800-point k-mesh for the density of states): 20 s on 4 vCPUs (AMD EPYC).", "Our DFT code, r²SCAN+SOC single point with density of states (8 atoms, 100 k-points, 800-point k-mesh for the density of states): 22 s on 16 vCPUs (AMD EPYC).", "Together these used 20 vCPU-minutes."]}}